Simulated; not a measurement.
{"formula": "Y3CoGa", "space_group": "C2/m", "property": "plasma frequency and Fermi velocity", "method": {"name": "r²SCAN", "program": "The DFT code and BoltzTraP2 26.3.1", "known_error": "In our tests on 28 metals, its plasma frequencies missed the measured ones by 13% in the median and were mostly too high, most of all in the magnets Fe and FeSn, at 1.7 and 2.6 times the measured."}, "notes": ["BoltzTraP2 interpolated the bands from 2350 irreducible k-points. The sums over the Fermi surface are at 300 K, without spin–orbit coupling. The plasma frequency is Drude's, unscreened. All electrons are taken to have one mean free path λ, which isn't calculated. Correlations that make electrons heavier are left out.", "These are the figures of the magnetic order that is given, and can change much with that order.", "The remaining notes are on the crystal's structure and ground state.", "r²SCAN puts the magnetic metals Cr, Fe and Co too low in energy beside many of their compounds, so one that has been made can seem unstable, most of all where that element is among its competing phases.", "r²SCAN can give a metal moments that are too large, or that the real one lacks, and can choose the wrong order."], "structure": {"cell": {"a": 10.065, "b": 6.299, "c": 8.437, "beta": 114.98}, "sites": [["Y", "4i", 0.0087, 0, 0.2286], ["Y", "4i", 0.2997, 0, 0.6634], ["Y", "4i", 0.3128, 0, 0.1432], ["Co", "4g", 0, 0.3213, 0], ["Ga", "4h", 0, 0.2951, 0.5]], "relaxed_in": "r²SCAN", "starting_structure": "a calculated one from the Alexandria database"}, "values": {"plasma_frequency_eV": 1.88, "rms_fermi_velocity_1e5_m_per_s": 2.42, "resistivity_times_mean_free_path_1e-16_ohm_m2": 35.4, "lowest_plasma_frequency_eV": 1.33, "highest_plasma_frequency_eV": 2.49, "resistivity_times_mean_free_path_along_best_axis_1e-16_ohm_m2": 19.9, "resistivity_times_mean_free_path_along_worst_axis_1e-16_ohm_m2": 68.8}, "ground_state": {"method": "r²SCAN", "program": "dft", "energy_above_hull_meV_per_atom": 93, "magnetic_order": "antiferromagnetic"}, "notes_on_the_results": {"notes": ["The plasma frequency is 2.49 eV along b, 1.63 at 12° from the normal to the bc plane and 1.33 at 12° from c, with a root mean square of 1.88. On their own k-mesh, these sums have 0.56 states per eV and atom at the Fermi level.", "The resistivity times λ is 19.9 × 10⁻¹⁶ Ω m² along b, 49.8 at 10° from the normal to the bc plane and 68.8 at 10° from c, with a harmonic mean of 35.4."]}, "run_times": {"this_property": ["r²SCAN single point with band energies, 15 runs (20 atoms, 200 k-points, spin-polarised): from 78 s (bands at 57 k-points) to 8.7 min (bands at 320 k-points) on 16 vCPUs, summing to 51 min.", "BoltzTraP2, band interpolation and Boltzmann transport, 5 runs (20 atoms, 28 bands): from 4 s (345 irreducible k-points) to 37 s (2,350 irreducible k-points) on 4 vCPUs (AMD EPYC), summing to 59 s.", "Together these used 14 vCPU-hours."]}}